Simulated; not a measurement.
{"formula": "HfNbAg2Ge4", "space_group": "P4mm", "property": "electric field gradients and quadrupole couplings", "method": {"name": "r²SCAN", "program": "dft", "known_error": "In our tests on 74 crystals, 83 quadrupole couplings of various elements lay typically 10% from the measured ones, and within 25% four times in five, though small ones can be far off."}, "notes": ["The gradients are for atoms at rest. Vzz is the tensor's principal value of largest size. A coupling is the size of eQVzz/h, for the isotope's tabulated quadrupole moment Q (Stone, IAEA, INDC(NDS)-0833, 2021). A site's number counts its element's sites in the structure's order.", "Spin–orbit coupling is left out, which can move the gradients at and beside Hf. In our tests it moved some heavy elements' by next to nothing, and Bi's in Bi₂Se₃ by over half."], "caution": "Some of these results are doubtful; see the notes after them.", "structure": {"cell": {"a": 3.784, "c": 9.652}, "sites": [["Hf", "1a", 0, 0, 0], ["Nb", "1b", 0.5, 0.5, 0.434], ["Ag", "2c", 0.5, 0, 0.7172], ["Ge", "1a", 0, 0, 0.5119], ["Ge", "1b", 0.5, 0.5, 0.9255], ["Ge", "2c", 0.5, 0, 0.2239]], "relaxed_in": "r²SCAN", "starting_structure": "a calculated one from the Open Quantum Materials Database"}, "values": {"sites": {"Hf": {"Vzz_1e21_V_per_m2": 6.42, "asymmetry": 0.0, "isotope": "177Hf", "quadrupole_coupling_size_MHz": 523, "highest_NQR_line_MHz": 112}, "Nb": {"Vzz_1e21_V_per_m2": -2.14, "asymmetry": 0.0, "Vzz_axis": "along c", "isotope": "93Nb", "quadrupole_coupling_size_MHz": 16.5, "highest_NQR_line_MHz": 2.76}, "Ag": {"Vzz_1e21_V_per_m2": 3.63, "asymmetry": 0.0}, "Ge1": {"Vzz_1e21_V_per_m2": 11.7, "asymmetry": 0.0, "isotope": "73Ge", "quadrupole_coupling_size_MHz": 55.5, "highest_NQR_line_MHz": 9.24}, "Ge2": {"Vzz_1e21_V_per_m2": 18.2, "asymmetry": 0.0, "isotope": "73Ge", "quadrupole_coupling_size_MHz": 86.0, "highest_NQR_line_MHz": 14.3}, "Ge3": {"Vzz_1e21_V_per_m2": -11.5, "asymmetry": 0.07, "isotope": "73Ge", "quadrupole_coupling_size_MHz": 54.6, "highest_NQR_line_MHz": 9.1}}}, "ground_state": {"method": "r²SCAN", "program": "dft", "energy_above_hull_meV_per_atom": 108, "magnetic_order": "none"}, "notes_on_the_results": {"notes": ["By Löwdin's projections, Nb's d orbitals hold 4.43 electrons, and dxy + dx²−y² − (dxz + dyz)/2 − dz² is −0.15, with z along the axis of Vzz. These counts move charge from anions to cations, so they compare only between sites with like neighbours, and to about 0.03 electron. A positive imbalance makes Vzz more positive, but uneven p orbitals, which aren't counted, often outweigh it.", "At Hf, Ag, Ge1, Ge2 and Ge3, a coarser mesh of k-points may change the gradient by up to a quarter, or by 0.04 × 10²¹ V/m² where it is small."]}, "run_times": {"this_property": ["r²SCAN single point with electric field gradients (8 atoms, 2,700 k-points): 17 s on 16 vCPUs (AMD EPYC).", "r²SCAN single point with electric field gradients (8 atoms, 1,352 k-points): 69 s on 4 vCPUs (Intel Xeon).", "r²SCAN single point (8 atoms, 648 k-points): 58 s on 4 vCPUs (Intel Xeon).", "Together these used 13 vCPU-minutes."]}}